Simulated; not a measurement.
{"formula": "P4ON6", "space_group": "Pnnm", "property": "point defect", "of": {"defect": "S on N's site", "site": ["N", "8h", 0.1754, 0.8795, 0.2986]}, "method": {"name": "DD-RSH-CAM supercell at one k-point, with the atoms held where r²SCAN left them after a search in PBEsol, and corrected for its size", "program": "VASP 6.6.1, with our DFT code for the band gap and the permittivities, and pydefect 0.10.1 for the correction", "known_error": "Seventeen donors' levels were 0.19 eV from measured ones on average, but the six deeper than 0.1 eV were 0.4 off and the worst 1.7."}, "notes": ["Only the nearest neighbours are listed, so longer bonds may be left out.", "In our tests on nine oxides of Zn, Cd or main-group metals, DD-RSH-CAM's gap was always wider than the measured one, by 0.7 eV on average. So this gap may be too wide, and levels may lie nearer one edge or both than is given.", "The remaining notes are on the crystal's structure and ground state.", "The gap in r²SCAN is typically 20 to 30% too narrow, by our tests."], "caution": "Some of these results are doubtful; see the notes after them.", "values": {"host_band_gap_eV": 7.74, "stable_charges": null, "transition_levels": [{"charges": "+1/-1", "above_valence_band_eV": 4.5, "below_conduction_band_eV": 3.23}, {"charges": "-1/-3", "above_valence_band_eV": null, "below_conduction_band_eV": null}]}, "structure": {"cell": {"a": 6.115, "b": 6.859, "c": 6.839}, "sites": [["P", "4e", 0, 0, 0.1859], ["P", "4g", 0.2057, 0.36, 0], ["O", "2c", 0, 0.5, 0], ["N", "4g", 0.1021, 0.137, 0], ["N", "8h", 0.1754, 0.8795, 0.2986]], "relaxed_in": "r²SCAN", "starting_structure": "a calculated one from the Materials Project"}, "ground_state": {"method": "r²SCAN", "program": "our DFT code", "energy_above_hull_meV_per_atom": 0, "magnetic_order": "none"}, "notes_on_the_results": {"notes": ["Charges from +1 to −3 were calculated, in a supercell of 88 atoms whose images lie 11.5 Å apart. There, at one mean-value k-point, away from Γ, VASP relaxed 20 defect structures with PBEsol, and then, with r²SCAN, the best at each charge that the defect held. A relaxation stops, often at its first step in the second functional, once it is predicted to gain under 4 meV more in the first or 8 meV in the second, and that gain is counted. One that runs out of steps may have up to 50 meV left. The size correction (after Kumagai and Oba) uses a static permittivity of 6.0 to 7.6 by axis. Of two sites it is on the one that is lowest at a charge of +1, by 1.02 eV in PBEsol. Its other charges were started only there, and on another site its levels may differ.", "VASP then ran DD-RSH-CAM on five of the defect's structures and on the perfect cell, with the atoms held. Those are the states that were stable in r²SCAN or might become so, and the hybrid hasn't tested any other charge. The valence-band top is the perfect cell's highest level, moved by r²SCAN's step from its k-point to the true top, and the gap of 7.7 eV is DD-RSH-CAM's by our DFT code. DD-RSH-CAM's share of exact exchange falls from 100% at short range to 30% at long range, which is the inverse of the crystal's electronic permittivity, and is half way between at 0.4 Å.", "The study in r²SCAN has these doubts. At a charge of −3, but for the move of the conduction-band bottom to HSE06's, electrons are bound hardly more deeply than in the perfect crystal, if at all, and may lie on the host. So that charge isn't counted. Whether a charge more negative than −1 is stable isn't known, since that turns on an energy that this method can't give. The hybrid ran only on its structures, so a level beside a charge of −3 isn't settled here either.", "As the Fermi level rises through the gap, the defect's charge seems to go from +1 to −1, then −3. (+1/−1) lies 4.50 eV above the valence-band top and 3.23 eV below the conduction-band bottom. It takes more than one electron at once (negative U), and there the charge 0 lies 0.15 eV higher. (−1/−3) isn't settled, and came out 5.48 eV above the valence-band top and 2.26 eV below the conduction-band bottom. It takes more than one electron at once (negative U), and there the charge −2 lies 0.37 eV higher.", "Counting from the valence-band top, the study from r²SCAN's energies, in HSE06's gap of 6.0 eV, has (+1/−1) at 3.24 eV; (−1/−3) at 4.31 eV. That puts (+1/−1) 2.78 eV and (−1/−3) 1.71 eV below HSE06's conduction-band bottom. Not all of that study's levels are settled.", "At a charge of +1, it has 2 P at 2.07 Å, where N had 2 P at 1.56 Å, and lies 0.9 Å off the site. At a charge of −1, it has 1 P at 1.94 Å, where N had 2 P at 1.56 Å (of which 1 P is now 2.77 Å away), and lies 1.3 Å off the site, and one N atom has moved 0.7 Å away from the defect's site. At a charge of −3, it has 1 P at 1.97 Å, where N had 2 P at 1.56 Å (of which 2 P are now 2.87 to 2.98 Å away), and lies 1.9 Å off the site, and one P atom has moved 0.9 Å towards the defect's site.", "At a charge of −3, DD-RSH-CAM leaves a force of 1.0 eV/Å, net of any in the perfect cell, on an atom, so that state might gain up to some tenths of an eV by relaxing."]}, "run_times": {"this_property": ["Our DFT code, r²SCAN DFPT permittivity and Born charges with their ground state (22 atoms, 36 k-points, further k-points of its own for the field's response): 12 s on 16 vCPUs (AMD EPYC).", "Our DFT code, RPA@r²SCAN dielectric matrix at one q-point with its ground state (22 atoms, 2 k-points, 1,197 empty bands, 150 eV screening cutoff): 27 s on 16 vCPUs (AMD EPYC).", "Our DFT code, DD-RSH-CAM single point (22 atoms, 3×3×3 k-mesh): 41 s on 16 vCPUs (AMD EPYC).", "Our DFT code, DD-RSH-CAM's screened stand-in single point with band energies (22 atoms, 3×3×3 k-mesh, bands at 7 k-points): 1.7 min on 16 vCPUs (AMD EPYC).", "Our DFT code, r²SCAN single point (22 atoms, 36 k-points): 8 s on 4 vCPUs (AMD EPYC).", "Our DFT code, HSE06 single point with band energies (22 atoms, 3×3×3 k-mesh, bands at 7 k-points): 84 s on 16 vCPUs (AMD EPYC).", "Our DFT code, r²SCAN single point with band energies (22 atoms, 90 k-points, bands at 4 k-points): 13 s on 4 vCPUs (AMD EPYC).", "Our DFT code, r²SCAN DFPT Γ-point phonons, permittivity and Born charges with their ground state (22 atoms, 36 k-points, further k-points of its own for the field's response): 30 s on 16 vCPUs (AMD EPYC).", "pydefect, finite-size charge corrections, 25 runs: 2 to 3 s each on 4 vCPUs (AMD EPYC), summing to 54 s.", "Its runs, timed or not, include those on the perfect crystal, and the semilocal search for the defect's structures."]}}